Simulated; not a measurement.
{"formula": "CsLiHgS2", "space_group": "Cmme", "property": "point defect", "of": {"defect": "Ba on Cs's site"}, "method": {"name": "HSE06 supercell at one k-point, with the atoms held where r²SCAN+rVV10 left them after a search in PBEsol, and corrected for its size", "program": "VASP 6.6.1, with our DFT code for the band gap and the permittivities, and pydefect 0.10.1 for the correction"}, "notes": ["Charges from +1 to −1 were calculated, in a supercell of 50 atoms whose images lie 9.9 Å apart. There, at one mean-value k-point, away from Γ, VASP relaxed 13 defect structures with PBEsol, and then, with r²SCAN+rVV10, the best at each charge that the defect held. A relaxation stops, often at its first step in the second functional, once it is predicted to gain under 4 meV more in the first or 8 meV in the second, and that gain is counted. One that runs out of steps may have up to 50 meV left. The size correction (after Kumagai and Oba) uses a static permittivity of 7.2 to 9.1 by axis.", "This Ba has its usual valence at a charge of +1, so at −1 the last electrons may be trapped on the host's atoms beside it. Only the nearest neighbours are listed, so longer bonds may be left out.", "The remaining notes are on the crystal's structure and ground state.", "The gap in r²SCAN+rVV10 is typically 20 to 30% too narrow, by our tests.", "With spin–orbit coupling a gap in r²SCAN+rVV10 is usually too narrow, so it needn't be nearer the real one than the gap without."], "caution": "Some of these results are doubtful; see the notes after them.", "values": {"host_band_gap_eV": 3.49, "stable_charges": [1, -1], "transition_levels": [{"charges": "+1/-1", "above_valence_band_eV": 2.64, "below_conduction_band_eV": 0.85}]}, "structure": {"cell": {"a": 6.146, "b": 14.265, "c": 6.137}, "sites": [["Cs", "4g", 0, 0.25, 0.26], ["Li", "4a", 0.25, 0, 0], ["Hg", "4d", 0, 0, 0.5], ["S", "8m", 0, 0.1057, 0.7886]], "relaxed_in": "r²SCAN+rVV10", "starting_structure": "a guess, made by putting other elements into another crystal's structure, and relaxing or resizing it with learned potentials"}, "ground_state": {"method": "r²SCAN+rVV10", "program": "our DFT code", "energy_above_hull_meV_per_atom": 0, "magnetic_order": "none"}, "notes_on_the_results": {"notes": ["VASP then ran HSE06 on four of the defect's structures and on the perfect cell, with the atoms held. Those are the states that were stable in r²SCAN or might become so, and the hybrid hasn't tested any other charge. The valence-band top is the perfect cell's highest level, moved by r²SCAN's step from its k-point to the true top, and the gap of 3.5 eV is HSE06's by our DFT code. These values leave out spin–orbit coupling, which narrows the ground state's gap by 0.20 eV.", "As the Fermi level rises through the gap, the defect's charge goes from +1 to −1. (+1/−1) lies 2.64 eV above the valence-band top and 0.85 eV below the conduction-band bottom. It takes more than one electron at once (negative U), and there the charge 0 lies 0.16 eV higher.", "Counting from the valence-band top, the study from r²SCAN+rVV10's energies, in the same gap, has (+1/0) at 2.27 eV; (0/−1) unsettled at 2.94 eV. That study's energy at a charge of 0 isn't plain r²SCAN's, whose self-interaction tends to spread a carrier. The trapped electron's energy is taken from its orbital, as calculated in the same structure without that carrier. Not all of that study's levels are settled.", "At a charge of +1, it has 8 S at 3.49 to 3.63 Å, 2 Hg at 3.81 Å, 4 Li at 4.25 to 4.32 Å and 2 Cs at 4.30 to 4.34 Å, where Cs had 8 S at 3.55 to 3.84 Å, 2 Hg at 3.86 Å, 4 Li at 4.20 Å and 2 Cs at 4.26 Å. At a charge of −1, it has 8 S at 2.98 to 3.77 Å, 2 Hg at 3.59 to 3.82 Å, 4 Li at 4.07 to 4.27 Å and 2 Cs at 4.24 to 4.26 Å, where Cs had 8 S at 3.55 to 3.84 Å, 2 Hg at 3.86 Å, 4 Li at 4.20 Å and 2 Cs at 4.26 Å, and 2 Hg atoms have moved 0.8 to 0.9 Å off their sites.", "With self-interaction taken out, the study in r²SCAN traps an electron 1.22 eV from the conduction-band bottom, at a charge of 0. Methods can differ by half an eV or more on such a carrier, even on one structure.", "HSE06 often makes so wide a gap too narrow, by a few tenths of an eV or, in the widest, by over 2 eV, so levels may lie further from one edge or both than is given, and one just inside the true gap may be missed.", "The remaining notes are on the crystal's structure and ground state.", "Learned potentials relaxed some other structures of this formula and put them higher, and DFT didn't calculate them, so one may still be lower."], "on_the_method": {"known_error": "Twenty donors' levels were 0.13 eV from measured ones on average, but the eight deeper than 0.1 eV were 0.3 off and the worst 1.2."}}, "run_times": {"this_property": ["Our DFT code, r²SCAN single point, 2 runs (10 atoms): 8 s (36 k-points) and 15 s (144 k-points) on 4 vCPUs (Intel Xeon).", "Our DFT code, r²SCAN single point with band energies, 4 runs (10 atoms): from 5 s (90 k-points, bands at 4 k-points) to 22 s (36 k-points, bands at 64 k-points) on 4 vCPUs, summing to 54 s.", "Our DFT code, HSE06 single point with band energies (10 atoms, 36 k-points, bands at 4 k-points): 46 s on 16 vCPUs (AMD EPYC).", "Our DFT code, r²SCAN DFPT Γ-point phonons, permittivity and Born charges with their ground state (10 atoms, 36 k-points, further k-points of its own for the field's response): 15 s on 16 vCPUs (AMD EPYC).", "pydefect, finite-size charge corrections, 20 runs: 1 to 4 s each on 4 vCPUs (AMD EPYC), summing to 43 s.", "Its runs, timed or not, include those on the perfect crystal, and the semilocal search for the defect's structures."]}}